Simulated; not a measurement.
{"formula": "Rb2K2ZnSb2", "space_group": "R-3m", "property": "band gap", "method": {"name": "HSE06, without phonons or spin–orbit coupling, but for the values that name the coupling", "program": "dft", "known_error": "In our tests on 150 semiconductors to which it gave 1 to 4 eV, HSE06 missed the measured gap by 0.3 eV on average, and was up to about 1 eV too narrow in ionic ones."}, "notes": ["The change that spin–orbit coupling makes to the gap is from HSE06 made self-consistent with it.", "In our tests on 16 gaps under 4 eV, HSE06 with the coupling was 0.2 eV narrower than measured on average, and it can be 1 eV narrower in an ionic crystal.", "Coordinates of k are in the reciprocal axes of the conventional cell."], "values": {"band_gap_eV": 1.52, "gap_type": "indirect", "valence_top_at": "zone-boundary point k = (0, 0.5, 1)", "conduction_bottom_at": "Γ", "least_direct_gap_eV": 1.61, "least_direct_gap_at": "Γ", "band_gap_with_spin_orbit_eV": 1.44, "gap_type_with_spin_orbit": "direct, or nearly so", "least_direct_gap_with_spin_orbit_eV": 1.44}, "structure": {"cell": {"a": 6.101, "c": 28.515}, "sites": [["Rb", "6c", 0, 0, 0.3769], ["K", "6c", 0, 0, 0.2087], ["Zn", "3a", 0, 0, 0], ["Sb", "6c", 0, 0, 0.0866]], "relaxed_in": "r²SCAN+rVV10", "starting_structure": "a calculated one from the Open Quantum Materials Database"}, "ground_state": {"method": "r²SCAN+rVV10", "program": "dft", "energy_above_hull_meV_per_atom": 21, "band_gap_eV": 1.26, "band_gap_with_spin_orbit_eV": 1.2, "magnetic_order": "none"}, "run_times": {"this_property": ["HSE06 single point with band energies (7 atoms, 49 k-points, bands at 4 k-points): 50 s on 16 vCPUs (Intel Xeon).", "HSE06 single point (7 atoms, 16 k-points): 9 s on 16 vCPUs (Intel Xeon).", "HSE06+SOC single point (7 atoms, 16 k-points): 13 s on 16 vCPUs (AMD EPYC).", "Together these used 19 vCPU-minutes."]}}